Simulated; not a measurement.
{"formula": "Sc3Cu3Ge2Si", "space_group": "P-62m", "property": "band gap", "method": {"name": "HSE06, without phonons or spin–orbit coupling", "program": "dft", "known_error": "In our tests HSE06 closed several narrow gaps, of up to 0.3 eV, and an optical one of 0.75 eV. A zero can also be false where the real crystal has a lower symmetry."}, "values": {"band_gap_eV": 0.0}, "structure": {"cell": {"a": 6.47, "c": 3.931}, "sites": [["Sc", "3f", 0.4272, 0, 0], ["Cu", "3g", 0.7644, 0, 0.5], ["Ge", "2d", "1/3", "2/3", 0.5], ["Si", "1a", 0, 0, 0]], "relaxed_in": "r²SCAN", "starting_structure": "a calculated one from the Open Quantum Materials Database"}, "ground_state": {"method": "r²SCAN", "program": "dft", "energy_above_hull_meV_per_atom": 0, "band_gap_eV": 0.0, "magnetic_order": "none"}, "notes_on_the_results": {"notes": ["The valence and conduction bands overlap, by at least 0.58 eV."]}, "run_times": {"this_property": ["HSE06 single point with band energies (9 atoms, 175 k-points, bands at 7 k-points): 2.8 min on 16 vCPUs (AMD EPYC)."]}}